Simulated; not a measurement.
{"formula": "Ba2Pb", "space_group": "Pnma", "property": "Seebeck coefficient against doping and temperature", "of": {"carriers": "electrons"}, "method": {"name": "Boltzmann equation at a constant relaxation time, on r²SCAN's bands with spin–orbit coupling", "program": "The DFT code and BoltzTraP2 26.3.1", "known_error": "In our tests on 18 doped crystals with gaps under 1 eV in r²SCAN, it missed 76 measured coefficients by 24 μV/K in the median, and nine in ten by under 100. Our checks add no k-points between the lines that a note describes, so a value can occasionally be off by several times what they show, above all where many bands cross near an edge, as in a supercell."}, "notes": ["The undoped values hang on the gap, and the coefficient above all on the assumption that electrons and holes have the same relaxation time.", "Each mass is that of one parabolic band with as many electrons and the same conductivity or Seebeck coefficient. Those are of the electrons alone, and count the undoped crystal's own among them.", "The values without an axis are for grains of all orientations side by side.", "While one sign of carrier conducts, the coefficient depends on how the relaxation time changes with energy, and not on its length. The second set of values has scattering in proportion to the density of states, which in doped crystals missed measurements by more, nearly always falling short, and sometimes had the wrong sign.", "Doping only moves the Fermi level in the static crystal's bands, which is crude at 10²¹ per cm³. Phonon drag and polarons are left out, and whether the crystal can be so doped or so heated isn't calculated.", "The remaining notes are on the crystal's structure and ground state.", "The ground state's two gaps alone don't show whether spin–orbit coupling has inverted the bands.", "Without spin–orbit coupling, the gap in r²SCAN of a compound of Pb, Bi or Po can be far wider than the real one, as it is in PbTe and Bi₂Te₃."], "caution": "Some of these results are doubtful; see the notes after them.", "structure": {"cell": {"a": 8.855, "b": 5.741, "c": 10.702}, "sites": [["Ba", "4c", 0.0184, 0.25, 0.1791], ["Ba", "4c", 0.1547, 0.25, 0.5806], ["Pb", "4c", 0.2491, 0.25, 0.8995]], "relaxed_in": "r²SCAN", "starting_structure": "a calculated one from the Materials Project"}, "values": {"net_doping_per_cm3": [1e+18, 1e+19, 1e+20, 1e+21], "seebeck_coefficient_microvolt_per_K": {"300 K": [-285, -166, -59, -34], "600 K": [-82, -176, -124, -65], "900 K": [-97, -121, -169, -93]}, "seebeck_coefficient_with_scattering_by_density_of_states_microvolt_per_K": {"300 K": [-253, -106, -15, 23], "600 K": [-136, -142, -41, 34], "900 K": [-108, -109, -70, 28]}, "seebeck_coefficient_by_axis_microvolt_per_K": {"a": {"300 K": [-294, -159, -60, -59], "600 K": [-59, -170, -144, -107], "900 K": [-76, -111, -208, -141]}, "b": {"300 K": [-272, -162, -53, -21], "600 K": [-61, -158, -107, -34], "900 K": [-74, -96, -139, -52]}, "c": {"300 K": [-338, -195, -75, -28], "600 K": [-197, -244, -149, -61], "900 K": [-187, -202, -200, -91]}}, "conductivity_over_relaxation_time_1e18_per_ohm_m_s": {"300 K": [0.11, 0.85, 5.7, 32], "600 K": [0.66, 0.95, 5.2, 28], "900 K": [2.0, 2.1, 4.7, 24]}, "conductivity_over_relaxation_time_by_axis_1e18_per_ohm_m_s": {"a": {"300 K": [0.064, 0.5, 3.0, 29], "600 K": [0.38, 0.54, 3.0, 27], "900 K": [1.3, 1.4, 3.1, 24]}, "b": {"300 K": [0.22, 1.7, 10, 38], "600 K": [1.3, 1.8, 9.0, 33], "900 K": [3.4, 3.6, 7.6, 28]}, "c": {"300 K": [0.044, 0.4, 3.9, 28], "600 K": [0.31, 0.52, 3.7, 24], "900 K": [1.1, 1.3, 3.4, 20]}}, "undoped_seebeck_coefficient_microvolt_per_K": {"300 K": -44, "600 K": -64, "900 K": -94}, "undoped_seebeck_coefficient_with_scattering_by_density_of_states_microvolt_per_K": {"300 K": -180, "600 K": -131, "900 K": -108}, "undoped_seebeck_coefficient_by_axis_microvolt_per_K": {"a": {"300 K": -123, "600 K": -38, "900 K": -72}, "b": {"300 K": -2, "600 K": -43, "900 K": -71}, "c": {"300 K": -188, "600 K": -184, "900 K": -185}}, "undoped_conductivity_over_relaxation_time_1e18_per_ohm_m_s": {"300 K": 0.052, "600 K": 0.64, "900 K": 1.9}, "undoped_conductivity_over_relaxation_time_by_axis_1e18_per_ohm_m_s": {"a": {"300 K": 0.027, "600 K": 0.37, "900 K": 1.3}, "b": {"300 K": 0.11, "600 K": 1.3, "900 K": 3.4}, "c": {"300 K": 0.017, "600 K": 0.3, "900 K": 1.1}}, "undoped_carriers_of_each_sign_per_cm3": {"300 K": 3.2e+17, "600 K": 6.1e+18, "900 K": 2.8e+19}, "fermi_level_above_the_conduction_band_bottom_eV": {"300 K": [-0.04, 0.03, 0.18, 0.44], "600 K": [-0.04, -0.01, 0.15, 0.42], "900 K": [-0.02, -0.01, 0.1, 0.38]}, "conductivity_mass_in_electron_masses": {"300 K": [0.3, 0.33, 0.49, 0.89], "600 K": [0.41, 0.42, 0.54, 1.0], "900 K": [0.57, 0.57, 0.65, 1.2]}, "seebeck_mass_in_electron_masses": {"300 K": [0.32, 0.33, 0.43, 1.1], "600 K": [0.39, 0.4, 0.51, 1.1], "900 K": [0.54, 0.55, 0.63, 1.1]}, "highest_power_factor_over_relaxation_time_1e10_W_per_m_K2_s": {"300 K": 4.8, "600 K": 13, "900 K": 21}, "doping_at_that_power_factor_per_cm3": {"300 K": 6e+20, "600 K": 6e+20, "900 K": 7e+20}, "seebeck_coefficient_at_that_power_factor_microvolt_per_K": {"300 K": -45, "600 K": -79, "900 K": -108}, "with_a_coefficient_of_at_least_100_microvolt_per_K": {"highest_power_factor_over_relaxation_time_1e10_W_per_m_K2_s": {"300 K": 2.4, "600 K": 9.8}, "doping_at_that_power_factor_per_cm3": {"300 K": 2e+19, "600 K": 2e+20}, "seebeck_coefficient_at_that_power_factor_microvolt_per_K": {"300 K": -135, "600 K": -100}}, "gap_of_these_bands_eV": 0.16}, "ground_state": {"method": "r²SCAN", "program": "dft", "energy_above_hull_meV_per_atom": 0, "magnetic_order": "none"}, "notes_on_the_results": {"notes": ["The undoped crystal's own electrons and holes change the coefficient by 10 μV/K or more up to 10¹⁸ per cm³ at 300 K, up to 10¹⁹ at 600 K and up to 10²⁰ at 900 K, and the second set's often at heavier doping and lower temperature too. Those values hang on the gap, and on giving electrons and holes the same relaxation time. r²SCAN usually makes a gap too narrow.", "The bands have a gap of 0.16 eV, against a gap of 0.26 eV without spin–orbit coupling.", "Within 0.3 eV of their bottom, the conduction bands have minima at Γ (one valley).", "The sums count the calculated bands' states within 1.2 eV of the band edges, with BoltzTraP2's limit on the Fermi function's argument (fd._FD_XMAX) set to 60. For the second set, our script finds the mean squared velocity at each energy in bins of 0.005 meV, on up to eight randomly shifted k-meshes.", "BoltzTraP2 interpolated the bands from 295 k-points that symmetry leaves distinct, and misses further points near the edges by about 2 meV. The crystal's lattice planes lie up to 10.7 Å apart, so each k-point near a band edge was put on a line of 12 across the zone, at right angles to those planes. As a check, the sums were repeated with lines of half as many, and with a Fourier series that is smoother from one line to the next, and on a coarser mesh of the interpolated bands, each time with other random shifts. That changes the given tables of Seebeck coefficients and conductivities by 5% or less, with a coefficient's size taken as at least 86 μV/K and at most 500.", "The highest power factor is sought among the dopings of 10¹⁷ to 10²¹ per cm³ that give the coefficient the carriers' own sign, and leave the Fermi level within 0.5 eV of the gap. At 300 and 600 K its coefficient is under 100 μV/K in size, so the carriers' own conduction of heat would leave a poor thermoelectric."]}, "run_times": {"this_property": ["r²SCAN+SOC single point with band energies, 4 runs (12 atoms, 54 k-points): from 51 s (bands at 24 k-points) to 98 s (bands at 56 k-points) on 16 vCPUs (Intel Xeon), summing to 4.7 min.", "r²SCAN+SOC single point with band energies (12 atoms, 54 k-points, bands at 188 k-points): 1.8 min on 16 vCPUs (Intel Xeon).", "BoltzTraP2, band interpolation and Boltzmann transport, 4 runs (12 atoms, 16 bands): from 8 s to 26 s (both of those: 295 irreducible k-points) on 4 vCPUs (AMD EPYC), summing to 60 s.", "BoltzTraP2, band interpolation and search for valleys (12 atoms, 16 bands, 113 irreducible k-points): 5 s on 4 vCPUs (AMD EPYC).", "Together these used 1.8 vCPU-hours."]}}